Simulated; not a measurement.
{"formula": "PSe", "space_group": "P2_1/c", "property": "relaxed structure and formation energy", "method": {"name": "r²SCAN+rVV10", "program": "dft", "known_error": "On crystals of molecules or chains in our tests, it missed measured formation enthalpies by 0.07 eV per atom and volumes by 3% on average. Its competing phases and elements may have used one too. Put on one zero, their energies agreed within 0.13 meV per atom in nine of ten, but about one magnetic run in fifty ended in another state."}, "notes": ["A learned potential took the relaxation's first steps, and DFT finished it. No distortion of lower symmetry was looked for, except any that an order of spins or orbitals brings, so the crystal may be unstable against one.", "The hull is built from a list of measured and predicted phases of these elements, in the same method. Most of those were relaxed by a learned potential and then loosely by DFT, which in a few left the potential's cell as it was.", "A label such as P1 counts that element's sites, in the structure's order.", "The gap in r²SCAN+rVV10 is typically 20 to 30% too narrow, by our tests."], "caution": "Some of these results are doubtful; see the notes after them.", "values": {"formation_energy_eV_per_atom": -0.082, "energy_above_hull_meV_per_atom": 0, "cohesive_energy_eV_per_atom": 3.21, "band_gap_eV": 2.3, "gap_is_direct": false, "least_direct_gap_eV": 2.35, "density_g_per_cm3": 3.46, "volume_Å3_per_atom": 26.36, "magnetic_order": "none", "dimensions_of_bonding": 1, "is_polar": false, "nearest_neighbours_Å": {"P–P": 2.2, "P–Se": 2.26}, "neighbours": {"P1, P2, P3 and P4": "1 P at 2.20 Å and 2 Se at 2.26 to 2.29 Å", "Se1, Se2, Se3 and Se4": "2 P at 2.26 to 2.29 Å (91 to 105° apart)"}, "lowest_mixture_of_other_formulas": [{"formula": "P2Se3", "space_group": "P2_1/c", "share_of_atoms": 0.833, "formation_energy_eV_per_atom": -0.069, "structure_is_by_analogy": true}, {"formula": "P", "share_of_atoms": 0.167}], "energy_above_that_mixture_meV_per_atom": -24}, "structure": {"cell": {"a": 11.145, "b": 7.328, "c": 11.443, "beta": 115.52}, "sites": [["P", "4e", 0.17, 0.1941, 0.2413], ["P", "4e", 0.1747, 0.6295, 0.3061], ["P", "4e", 0.2648, 0.0062, 0.1565], ["P", "4e", 0.3271, 0.6922, 0.9467], ["Se", "4e", 0.1059, 0.7141, 0.6149], ["Se", "4e", 0.1945, 0.0521, 0.428], ["Se", "4e", 0.3274, 0.0801, 0.8069], ["Se", "4e", 0.4393, 0.6078, 0.8308]], "relaxed_in": "r²SCAN+rVV10", "before_relaxation": {"source": "a calculated one from the Materials Project", "space_group": "P2_1/c", "cell": {"a": 11.618, "b": 7.361, "c": 11.974, "beta": 115.85}, "sites": [["P", "4e", 0.171, 0.1876, 0.2419], ["P", "4e", 0.1787, 0.6266, 0.3028], ["P", "4e", 0.2627, 0.0034, 0.1613], ["P", "4e", 0.325, 0.6959, 0.9374], ["Se", "4e", 0.113, 0.719, 0.6195], ["Se", "4e", 0.1969, 0.0448, 0.4211], ["Se", "4e", 0.3215, 0.0868, 0.8026], ["Se", "4e", 0.4323, 0.6064, 0.8283]]}}, "notes_on_the_results": {"notes": ["The strongest bonds, judged by their lengths, form chains, and the shortest contact between those is P–Se at 3.52 Å.", "The formation energy is relative to black P (measured enthalpies start from red P or else from white P, which lies higher) and trigonal Se.", "Learned potentials relaxed some other structures of this formula and put them higher, and DFT didn't calculate them, so one may still be lower. The nearest is in space group C2/c, and is estimated to lie about 50 meV per atom higher.", "The relaxed crystal is itself among the listed phases, one from the Materials Project, and the Materials Project or the COD lists a sample in its space group.", "No moments survive from a start with parallel spins.", "The band gap is indirect, from a point near k = (0.23, 0, 0.36) to a point near k = (0.33, 0.29, 0.1). At their nearest, the two edges' k-points lie 0.28 Å⁻¹ apart. The least direct gap lies at a point near k = (0.25, 0.28, 0.33). Here k is in the reciprocal axes of the conventional cell."]}, "run_times": {"relaxation_and_ground_state": ["The learned potential PET-MAD, first guess at the structure, which DFT may not use (32 atoms): 14 s on 4 vCPUs (Intel Xeon).", "r²SCAN+rVV10 single point (32 atoms, 12 k-points, spin-polarised): 19 s on 16 vCPUs (AMD EPYC).", "r²SCAN+rVV10 relaxation, 3 runs (32 atoms): from 12 s (12 k-points, 2 steps) to 36 s (12 k-points, 10 steps) on 16 vCPUs (AMD EPYC), summing to 66 s.", "r²SCAN+rVV10 single point with band energies, 3 runs (32 atoms, 12 k-points): from 24 s (bands at 41 k-points) to 31 s (bands at 61 k-points) on 16 vCPUs (AMD EPYC), summing to 83 s.", "Together these used 46 vCPU-minutes."]}}